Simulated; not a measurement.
{"material": "amorphous Si₄₆Sn₁₅Te₃₉", "nominal_atomic_percent": {"Si": 46.0, "Sn": 15.0, "Te": 39.0}, "how_its_cells_were_made": "A learned potential (a NEP) cooled 6 melts of about 100 atoms (starting temperature 1200 K) at 0.7 K/ps, under 0.3 GPa, and another, PET-MAD, annealed them. VASP, in r²SCAN+rVV10 without spin, then relaxed each glass's atoms and volume at 0 K. The melts were cooled under a load, which was chosen to bring six trial glasses near their measured densities. So fast a quench leaves more disorder than a real glass has, and the composition may really crystallise or unmix.", "cell": "Number 4 of 6. One cell's values scatter about the glass's.", "atoms_in_the_cell": {"Si": 46, "Sn": 15, "Te": 39}, "structure": {"method": "A learned potential's quench, last relaxed in r²SCAN+rVV10 by our DFT code.", "cubic_cell_side_angstrom": 14.344, "positions_angstrom": {"Si": [[2.51, 8.68, 3.3], [3.28, 3.54, 2.95], [7.32, 13.35, 8.08], [6.31, 1.24, 1.73], [9.11, 5.47, 7.27], [4.94, 8.64, 0.59], [4.14, 7.31, 4.17], [8.36, 11.19, 1.03], [6.94, 6.3, 6.89], [8.24, 11.81, 4.54], [8.99, 13.87, 3.74], [1.48, 4.23, 1.66], [4.96, 11.86, 2.77], [12.03, 10.58, 1.73], [13.98, 7.39, 11.9], [2.88, 5.48, 10.81], [10.04, 1.79, 6.89], [9.4, 12.48, 8.71], [8.31, 1.14, 0.54], [7.02, 10.74, 2.89], [1.48, 6.38, 0.77], [1.69, 7.53, 10.76], [9.24, 13.4, 1.38], [10.02, 9.51, 1.26], [0.56, 7.82, 2.35], [14.09, 9.62, 1.05], [2.34, 8.85, 12.56], [3.65, 5.13, 4.62], [3.59, 10.17, 1.88], [14.04, 5.94, 13.67], [9.38, 9.04, 6.74], [4.16, 5.35, 12.79], [7.24, 8.51, 3.59], [10.17, 10.83, 5.46], [0.05, 3.85, 12.69], [10.86, 12.55, 6.88], [3.89, 3.1, 13.51], [6.38, 6.04, 9.19], [10.59, 0.05, 5.43], [0.08, 9.41, 13.07], [6.58, 12.09, 6.22], [3.33, 7.24, 13.98], [7.2, 8.42, 5.96], [1.62, 2.84, 14.12], [5.64, 7.3, 2.41], [4.95, 3.17, 1.31]], "Sn": [[13.85, 2.64, 6.29], [12.53, 1.8, 1.22], [4.94, 1.87, 11.21], [6.99, 5.17, 12.89], [10.32, 4.66, 13.67], [10.83, 11.3, 12.15], [3.2, 12.18, 9.52], [3.41, 7.81, 6.94], [2.05, 12.95, 13.17], [12.42, 9.53, 9.8], [0.43, 13.07, 5.58], [14.05, 7.36, 4.91], [4.05, 1.21, 6.27], [12.09, 6.33, 1.06], [7.03, 8.24, 13.19]], "Te": [[10.54, 8.31, 13.48], [6.75, 5.06, 1.56], [7.72, 1.49, 7.93], [2.54, 1.34, 3.85], [9.82, 3.86, 5.46], [9.27, 9.93, 9.17], [3.9, 10.82, 12.16], [11.94, 6.78, 10.6], [13.14, 12.18, 7.83], [1.61, 9.65, 5.46], [11.63, 12.89, 0.47], [11.96, 1.96, 8.45], [12.43, 10.76, 4.22], [10.98, 7.14, 6.91], [9.77, 2.92, 1.68], [8.62, 4.89, 9.72], [7.72, 11.09, 12.93], [5.84, 9.99, 7.43], [9.64, 7.84, 3.12], [0.89, 0.6, 0.57], [13.55, 4.12, 2.77], [0.91, 3.91, 10.31], [0.93, 8.73, 8.73], [5.94, 4.39, 5.53], [14.09, 11.67, 11.95], [2.38, 0.3, 10.89], [1.45, 0.74, 7.54], [1.7, 5.38, 6.23], [5.06, 13.53, 0.86], [12.79, 0.59, 4.35], [5.93, 13.1, 10.12], [12.2, 2.54, 12.65], [4.35, 4.49, 8.98], [7.8, 1.95, 12.57], [1.45, 11.53, 1.49], [4.3, 12.62, 5.17], [5.63, 8.04, 10.54], [10.13, 13.76, 10.71], [7.06, 1.16, 4.13]]}}, "density": {"method": "The volume that VASP's r²SCAN+rVV10 gave after the learned potential's quench.", "known_error": "It was about 4% under the measured density in 32 chalcogenide glasses and films.", "g_per_cm3": 4.53}, "thermal_conductivity": {"method": "Calculated by the harmonic theory of Allen and Feldman, in r²SCAN+rVV10 without spin, by our plane-wave PAW DFT code. That relaxed the cell's atoms again at its volume, to 0.003 eV/Å, and found its force constants by perturbation theory, at 300 eV and Γ. They were interpolated to 4×4×4 wavevectors. The long-ranged forces of the Born charges are left out in this cell, where the filled and empty levels at that k-point, which may be a defect's, lie within 0.5 eV, and the levels there are smeared by 0.05 eV. A mode's diffusivity sums its couplings to the others by the heat flux, and we gave that sum's delta function a Gaussian's standard deviation of 0.43 meV, which is four spacings of the lower half of the modes. The modes have Bose–Einstein statistics, and the structure is frozen at every temperature. Anharmonicity, the long free paths of sound waves, any electrons' heat and a film's interfaces are left out.", "known_error": "It usually reads low, and it failed its check on changes. For about 35 chalcogenide glasses and films at room temperature, it gave a median of about 0.75 of the measured value, and 0.6 to 1.15 for eight in ten. Most bulk selenides read about 0.7, as did Ge₂Sb₂Te₅, the best-measured film, while one laboratory's films and two Te-rich glasses mostly read high. It followed the changes among bulk Ge–Ga–Se glasses, but among like tellurides it did worse than assuming none. Other temperatures are unchecked, and many such glasses soften or crystallise below 600 K.", "cautions": ["Some of these results are doubtful; see the notes after them."], "at_300_k_w_per_m_k": 0.151, "along_x_y_and_z_at_300_k_w_per_m_k": [0.153, 0.17, 0.129], "by_temperature_w_per_m_k": {"100 K": 0.132, "150 K": 0.142, "200 K": 0.146, "250 K": 0.149, "300 K": 0.151, "400 K": 0.153, "500 K": 0.153, "600 K": 0.154}, "notes_on_the_results": {"cautions": ["In this cell, some interpolated modes away from Γ are imaginary, and are left out."]}}, "run_times": ["r²SCAN+rVV10 relaxation, perturbation theory and Allen–Feldman sums in our DFT code (100 atoms): 656 s on 16 vCPUs (AMD EPYC)."]}